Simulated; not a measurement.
{"formula": "FePd2Te6", "space_group": "C2/m", "property": "altermagnetism and spin splitting", "method": {"name": "r²SCAN+rVV10", "program": "dft", "known_error": "Its classing of a given order agreed with a second analysis for all 137 antiferromagnets in our tests, so it is as sure as the calculated order and structure."}, "notes": ["The values leave out spin–orbit coupling.", "The remaining notes are on the crystal's structure and ground state.", "r²SCAN+rVV10 can give a metal moments that are too large, or that the real one lacks, and can choose the wrong order."], "structure": {"cell": {"a": 12.72, "b": 4.001, "c": 8.708, "beta": 94.35}, "sites": [["Fe", "2a", 0, 0, 0], ["Pd", "4i", 0.3343, 0, 0.668], ["Te", "4i", 0.1353, 0, 0.5324], ["Te", "4i", 0.195, 0, 0.1304], ["Te", "4i", 0.4673, 0, 0.1942]], "relaxed_in": "r²SCAN+rVV10", "starting_structure": "a calculated one from the Alexandria database"}, "values": {"is_altermagnet": false, "largest_spin_moment_within_a_sphere_μB": 2.69}, "ground_state": {"method": "r²SCAN+rVV10", "program": "dft", "energy_above_hull_meV_per_atom": 30, "magnetic_order": "antiferromagnetic"}, "notes_on_the_results": {"notes": ["In the calculated order, spins are opposed in all of the Fe–Fe pairs at 4.00 Å. The real crystal's pattern can be another.", "It isn't an altermagnet, since a translation takes one spin's atoms to the other's, which makes the two spins' bands the same at every k-point. None of the orders that were searched is one."]}}